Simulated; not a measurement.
{"formula": "Zr3Al2", "space_group": "P4_2/mnm", "property": "surface energy and work function", "of": {"face": "(1 0 1)", "termination": "ZrAl, with Zr at 0.46 Å beneath it as cut"}, "method": {"name": "r²SCAN on a slab", "program": "dft", "known_error": "In our r²SCAN tests, work functions were 0.2 eV too low on average and up to 0.7 (37 faces of 16 crystals), and five elements' mean surface energies within 21% of measurement; compounds' are untested."}, "notes": ["The surface stress is rough: in our test on one face of a metal, it went from 0.8 to 1.9 N/m with the mesh and the thickness.", "The cut breaks 25.2 Zr–Zr (3.27 to 3.70 Å) and 20.2 Zr–Al (2.80 to 3.06 Å) bonds per nm², for the two new faces together.", "The slab is bare and stoichiometric. A learned potential (PET-OMat) chose its cut and starting positions, from which r²SCAN relaxed it. A reconstruction may have been missed, and no other thickness was tried."], "caution": "The crystal's structure or ground state is in some doubt; see the notes after the results.", "values": {"surface_energy_J_per_m2": 1.8, "work_function_eV": 3.9, "tensile_surface_stress_averaged_over_directions_N_per_m": 0.7, "outer_atoms_move_out_from_slab_middle_A": {"Zr": -0.2, "Al": 0.01}}, "structure": {"cell": {"a": 7.66, "c": 6.977}, "sites": [["Zr", "4d", 0, 0.5, 0.25], ["Zr", "4f", 0.1582, 0.1582, 0], ["Zr", "4g", 0.3025, 0.6975, 0], ["Al", "8j", 0.3792, 0.3792, 0.2151]], "relaxed_in": "r²SCAN", "starting_structure": "a calculated one from the Materials Project", "slab": {"atoms": 40, "thickness_A": 10.3, "surface_cell": {"a": 7.66, "b": 10.36, "gamma": 90.0}}}, "ground_state": {"method": "r²SCAN", "program": "dft", "energy_above_hull_meV_per_atom": 37, "magnetic_order": "none"}, "notes_on_the_results": {"notes": ["Another cut of this face gives 1.8 J/m².", "The remaining notes are on the crystal's structure and ground state.", "Learned potentials relaxed some other structures of this formula and put them higher, and DFT didn't calculate them, so one may still be lower."]}, "run_times": {"this_property": ["The learned potential PET-OMat, first guess at the structure, which DFT may not use (20 atoms): 8 s on 4 vCPUs (Intel Xeon).", "The learned potential PET-OMat, screening and relaxations of candidate slabs, 3 runs (at most 112 atoms): from 69 s (1 face) to 3.0 min (14 faces) on 16 vCPUs (Intel Xeon), summing to 5.4 min.", "r²SCAN relaxation in a fixed cell, 5 runs (cell with vacuum): from 49 s (40 atoms, 25 k-points, 6 steps) to 2.3 min (80 atoms, 18 k-points, 6 steps) on 16 vCPUs (AMD EPYC), summing to 7.0 min.", "r²SCAN single point, 9 runs: from 21 s (20 atoms, 640 k-points) to 1.9 min (80 atoms, 32 k-points, cell with vacuum) on 16 vCPUs (AMD EPYC), summing to 9.0 min.", "Together these used 5.7 vCPU-hours.", "These runs were for 5 cuts of its faces together."]}}